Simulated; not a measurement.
{"formula": "MgNi2Sn", "space_group": "Fm-3m", "property": "surface energy and work function", "of": {"face": "(1 1 0)", "termination": "MgNi2Sn, with MgNi2Sn at 2.16 Å beneath it as cut"}, "method": {"name": "r²SCAN on a slab", "program": "dft", "known_error": "In our r²SCAN tests, work functions were 0.2 eV too low on average and up to 0.7 (37 faces of 16 crystals), and five elements' mean surface energies within 21% of measurement; compounds' are untested."}, "notes": ["The slab has no spin, so any moment that Ni would take up at the face is left out.", "The surface stress is rough: in our test on one face of a metal, it went from 0.8 to 1.9 N/m with the mesh and the thickness.", "The cut breaks 15.2 Mg–Ni (2.65 Å), 15.2 Mg–Sn (3.05 Å), 15.2 Ni–Ni (3.05 Å) and 15.2 Ni–Sn (2.65 Å) bonds per nm², for the two new faces together.", "The slab is bare and stoichiometric. A learned potential (PET-OMat) chose its cut and starting positions, from which r²SCAN relaxed it. A reconstruction may have been missed, and no other thickness was tried.", "The values leave out spin–orbit coupling."], "structure": {"cell": {"a": 6.11}, "sites": [["Mg", "4a", 0, 0, 0], ["Ni", "8c", 0.25, 0.25, 0.25], ["Sn", "4b", 0.5, 0.5, 0.5]], "relaxed_in": "r²SCAN", "starting_structure": "a measured one from the Crystallography Open Database", "slab": {"atoms": 28, "thickness_A": 15.1, "surface_cell": {"a": 4.32, "b": 6.11, "gamma": 90.0}}}, "values": {"surface_energy_J_per_m2": 1.13, "work_function_eV": 4.21, "tensile_surface_stress_averaged_over_directions_N_per_m": 2.3, "outer_atoms_move_out_from_slab_middle_A": {"Mg": 0.16, "Ni": -0.2, "Sn": 0.14}}, "ground_state": {"method": "r²SCAN", "program": "dft", "energy_above_hull_meV_per_atom": 14, "magnetic_order": "none"}, "run_times": {"this_property": ["The learned potential PET-OMat, first guess at the structure, which DFT may not use (4 atoms): 10 s on 4 vCPUs (AMD EPYC).", "The learned potential PET-OMat, screening and relaxations of candidate slabs, 3 runs (at most 112 atoms): from 28 s (1 face) to 71 s (8 faces) on 16 vCPUs, summing to 2.3 min.", "r²SCAN relaxation in a fixed cell (28 atoms, 54 k-points, cell with vacuum, 4 steps): 2.4 min on 4 vCPUs (Intel Xeon Platinum 8488C).", "r²SCAN single point, 3 runs: from 29 s (4 atoms, 3,211 k-points) to 96 s (28 atoms, 117 k-points, cell with vacuum) on 4 vCPUs, summing to 2.6 min.", "r²SCAN relaxation in a fixed cell, 4 runs (cell with vacuum): from 13 s (16 atoms, 81 k-points, 4 steps) to 46 s (40 atoms, 45 k-points, 4 steps) on 16 vCPUs (AMD EPYC), summing to 1.8 min.", "r²SCAN single point, 2 runs: 32 s (4 atoms, 3,718 k-points) and 42 s (16 atoms, 169 k-points, cell with vacuum) on 4 vCPUs (AMD EPYC).", "r²SCAN single point, 5 runs: from 22 s (20 atoms, 169 k-points, cell with vacuum) to 58 s (40 atoms, 91 k-points, cell with vacuum) on 16 vCPUs (AMD EPYC), summing to 3.4 min.", "Together these used 2.4 vCPU-hours.", "These runs were for 5 cuts of its faces together."]}}